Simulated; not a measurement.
{"formula": "Ba2P2Se6", "space_group": "P2_1/c", "property": "point defect", "of": {"defect": "Sb on Se's site", "site": ["Se", "4e", 0.3257, 0.5175, 0.2571]}, "method": {"name": "r²SCAN+rVV10 supercell at one k-point, searched from several starting structures in PBEsol, corrected for its size, and set against HSE06's band edges", "program": "VASP 6.6.1, with our DFT code for the band edges and the permittivity, and pydefect 0.10.1 for the correction", "known_error": "Twenty-four acceptors' levels were 0.26 eV from measured ones on average, and mostly too deep; formation energies were 0.5 eV off for Schottky and Frenkel pairs, nearly all in halides, and a like calculation of neutral oxygen vacancies was 0.8 eV off."}, "notes": ["Charges from +3 to −1 were calculated, in a supercell of 60 atoms whose images lie 10.6 Å apart. There, at one mean-value k-point, away from Γ, VASP relaxed 20 defect structures with PBEsol, and then, with r²SCAN+rVV10, the best at each charge that the defect held. A relaxation stops, often at its first step in the second functional, once it is predicted to gain under 4 meV more in the first or 8 meV in the second, and that gain is counted. One that runs out of steps may have up to 50 meV left. The size correction (after Kumagai and Oba) uses a static permittivity of 8.8 to 10.3 by axis. Of three sites it is on the one that is lowest at a charge of −1, by 0.17 and 0.44 eV in PBEsol. Its other charges were started only there, and on another site its levels may differ.", "The remaining notes are on the crystal's structure and ground state.", "The gap in r²SCAN+rVV10 is typically 20 to 30% too narrow, by our tests."], "caution": "Some of these results are doubtful; see the notes after them.", "values": {"host_band_gap_eV": 3.13, "stable_charges": [3, 2, 1, 0, -1], "transition_levels": [{"charges": "+3/+2", "above_valence_band_eV": 0.31, "below_conduction_band_eV": 2.82}, {"charges": "+2/+1", "above_valence_band_eV": 0.4, "below_conduction_band_eV": 2.73}, {"charges": "+1/0", "above_valence_band_eV": 1.0, "below_conduction_band_eV": 2.13}, {"charges": "0/-1", "above_valence_band_eV": 1.4, "below_conduction_band_eV": 1.74}], "formation_energy_with_fermi_level_at_valence_band_top_eV": {"+3": 0.02, "+2": 0.33, "+1": 0.72, "0": 1.73, "-1": 3.13}, "formation_energy_with_fermi_level_in_mid_gap_eV": 1.56, "growth_for_these_energies": {"favours_the_defect": "most", "chemical_potentials_from_elements_at_0_K_eV": {"Sb": 0.0, "Se": -0.64}, "in_equilibrium_with": ["elemental P", "elemental Sb", "solid BaSe from the Materials Project"]}, "unpaired_electrons": {"+3": 0, "+2": 1, "+1": null, "0": 1, "-1": 0}, "capture_of_a_carrier": {"charge_before": 0, "captures": "electron", "zero_phonon_line_eV": 1.74, "relaxation_energy_eV": 0.33, "mean_phonon_energy_meV": 26, "huang_rhys_factor": 12.7, "classical_barrier_to_nonradiative_capture_eV": 1.53, "emission_peak_if_radiative_eV": 1.41, "emission_width_at_300_K_eV": 0.32}}, "structure": {"cell": {"a": 7.045, "b": 7.857, "c": 12.437, "beta": 123.68}, "sites": [["Ba", "4e", 0.2099, 0.0921, 0.2499], ["P", "4e", 0.1049, 0.6117, 0.0598], ["Se", "4e", 0.1455, 0.2022, 0.9633], ["Se", "4e", 0.2839, 0.7063, 0.9734], ["Se", "4e", 0.3257, 0.5175, 0.2571]], "relaxed_in": "r²SCAN+rVV10", "starting_structure": "a measured one from the Crystallography Open Database"}, "ground_state": {"method": "r²SCAN+rVV10", "program": "our DFT code", "energy_above_hull_meV_per_atom": 0, "magnetic_order": "none"}, "notes_on_the_results": {"notes": ["Aligned by the mean electrostatic potential, HSE06's valence-band top lies 0.33 eV below r²SCAN+rVV10's, and its conduction-band bottom 0.26 eV above r²SCAN+rVV10's, whose gap is 2.54 eV with the supercell's settings. Unless it is said below, a deep level stays put while those edges move, so its depth changes by that edge's shift.", "At a charge of −1, it has 1 P at 2.50 Å and 1 Se at 2.61 Å, where Se had 1 P at 2.18 Å, and lies 0.3 Å off the site, and one Se atom has moved 0.9 Å towards the defect's site. At a charge of 0, with one unpaired electron and 52% of the atoms' spin on one Sb, it has 1 Se at 2.52 Å and 1 P at 2.57 Å, where Se had 1 P at 2.18 Å, and lies 0.4 Å off the site, and one Se atom has moved 0.9 Å towards the defect's site. At a charge of +1, with two unpaired electrons and 57% of the atoms' spin on one Sb, it has 1 P at 2.57 Å, where Se had 1 P at 2.18 Å, and lies 0.5 Å off the site. At a charge of +2, with one unpaired electron and 50% of the atoms' spin on one Sb, it has 2 Se at 2.69 to 2.72 Å and 1 P at 2.74 Å, where Se had 1 P at 2.18 Å, and lies 1.1 Å off the site, and one Se atom has moved 1.0 Å towards the defect's site. At a charge of +3, it has 5 Se at 2.68 to 3.12 Å, where Se had 1 P at 2.18 Å (of which 1 P is now 4.21 Å away), and lies 2.4 Å off the site.", "At a charge of 0 the defect can capture an electron from the conduction-band bottom, which frees 1.74 eV. The atoms then move, by 3.9 amu^½ Å in mass-weighted distance, and give 0.33 eV to phonons, so the emission peaks at 1.41 eV. Of that relaxation, 0.10 eV is the correction for the cell's size, mostly for the ions' polarisation beyond it. The motion and its forces are only those within the cell. By the forces that set off that motion, the phonons' mean energy is 26 meV, and so the Huang–Rhys factor is 13. That makes the band 0.21 eV wide at half its height in the cold, and 0.32 eV at 300 K. The two states' parabolas cross 1.5 eV up, which is the classical barrier to capture without light. Any error in HSE06's gap passes into these energies. Stiff modes rule the phonons' mean energy, so the Huang–Rhys factor is a lower bound. The electron is taken from its band's edge, though by this method it first traps itself in this crystal, by perhaps 0.25 eV, which would lower the zero-phonon line by as much. In our tests in GaN, this method's emission peaks were 0.15 to 0.9 eV too low.", "The spin isn't settled, since with no unpaired electrons the charge of +1 lies only about 0.07 eV higher than with two.", "The supercell's shape and volume were held, and the strain around this Sb reaches its images, so the formation energies may be too high or too low.", "The level (+3/+2) lies inside r²SCAN's own valence band, and would leave the gap if it moved with that edge to HSE06's. The charge +2 is stable by only 0.04 eV, which is within this method's error, so it may not be stable at all. Each charge's spin was chosen at a k-point that splits degenerate levels, and in PBEsol unless another came close there, so a higher one may be the true one. At a charge of +3 it has moved so far that it is really an interstitial beside a vacancy. Only the nearest neighbours are listed, so longer bonds may be left out. HSE06 often makes so wide a gap too narrow, by a few tenths of an eV or, in the widest, by over 2 eV, so levels may lie further from one edge or both than is given, and one just inside the true gap may be missed. The edges' error also passes into the formation energies of charged states, and of those with a shallow or localised carrier.", "The remaining notes are on the crystal's structure and ground state.", "Learned potentials relaxed some other structures of this formula and put them higher, and DFT didn't calculate them, so one may still be lower."]}, "run_times": {"this_property": ["Our DFT code, r²SCAN single point, 2 runs (20 atoms): 11 s (24 k-points) and 58 s (72 k-points) on 4 vCPUs (Intel Xeon).", "Our DFT code, r²SCAN single point with band energies, 2 runs (20 atoms, 24 k-points): 19 s (bands at 65 k-points) and 27 s (bands at 55 k-points) on 16 vCPUs (AMD EPYC).", "Our DFT code, r²SCAN single point with band energies, 2 runs (20 atoms): 26 s (24 k-points, bands at 15 k-points) and 27 s (36 k-points, bands at 4 k-points) on 4 vCPUs.", "Our DFT code, HSE06 single point with band energies (20 atoms, 24 k-points, bands at 3 k-points): 3.5 min on 32 vCPUs (AMD EPYC).", "Our DFT code, r²SCAN DFPT Γ-point phonons, permittivity and Born charges with their ground state (20 atoms, 36 k-points, further k-points of its own for the field's response): 2.4 min on 16 vCPUs (AMD EPYC).", "pydefect, finite-size charge corrections, 24 runs: 2 to 4 s each on 4 vCPUs, summing to 63 s.", "Its runs, timed or not, include those on the perfect crystal, and any on an element, but not those behind its hull of competing phases."]}}